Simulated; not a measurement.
{"formula": "CuGa5S8", "space_group": "P-42m", "property": "refractive index and optical absorption", "method": {"name": "r²SCAN by independent particles, moved to HSE06's gap, without excitons, local fields, phonons or spin–orbit coupling", "program": "dft", "known_error": "In our tests on 54 crystals with direct gaps over 1.2 eV, it missed the refractive index measured below the gap by 3% on average, while Abbe numbers were about a quarter too high, and absorption near the edge was often only half the measured."}, "notes": ["The onsets share the error of HSE06's gap. In our tests on 80 compounds of Cu or Ag, HSE06 missed the measured gap by 0.35 eV on average, and was usually too narrow.", "The remaining notes are on the crystal's structure and ground state.", "r²SCAN puts Cu's and Ag's filled d levels too high, so such a compound's gap is typically 0.6 to 1.1 eV too narrow, and can close."], "caution": "The crystal's structure or ground state is in some doubt; see the notes after the results.", "structure": {"cell": {"a": 5.2, "c": 10.667}, "sites": [["Cu", "1a", 0, 0, 0], ["Ga", "1b", 0.5, 0.5, 0.5], ["Ga", "4m", 0, 0.5, 0.2459], ["S", "4n", 0.24, 0.24, 0.3822], ["S", "4n", 0.2547, 0.2547, 0.876]], "relaxed_in": "r²SCAN", "starting_structure": "a calculated one, made by putting other elements into a structure from the Materials Project or the Crystallography Open Database and relaxing it with the learned potential PET-OMat"}, "values": {"refractive_index_at_long_wavelengths": 2.42, "electronic_permittivity": 5.85, "refractive_index_at_589_nm": 2.56, "refractive_index_at_589_nm_by_polarisation": {"across c": 2.53, "along c": 2.63}, "birefringence_at_long_wavelengths": 0.077, "birefringence_at_589_nm": 0.105, "abbe_number": null, "onset_of_direct_absorption_at_1_per_μm_eV": 2.48, "onset_above_band_gap_eV": 0.27, "onset_of_direct_absorption_at_10_per_μm_eV": 3.52, "direct_absorption_at_589_nm_per_μm": 0, "efficiency_of_an_ideal_solar_cell_0.5_μm_thick_by_direct_absorption_percent": 11.3}, "ground_state": {"method": "r²SCAN", "program": "dft", "energy_above_hull_meV_per_atom": 6, "magnetic_order": "none"}, "notes_on_the_results": {"notes": ["Every transition is moved up by 0.83 eV, which makes the least direct gap 2.37 eV, as in HSE06. The band gap in HSE06 is 2.22 eV, and without phonons nothing is absorbed between the two.", "The transition across r²SCAN's least direct gap, at Γ, is allowed: its Kane energy 2|p|²/m is 1.20 eV, as a mean over polarisations (1.8 across c and 0.00 along c). That is summed over the 2 transitions within about 0.03 eV of the lowest.", "Some polarisation reaches 1 per μm at 2.43 eV, and at 2.60 eV all of them do, a spread of 0.16 eV. By axis, it is first reached at 2.43 eV across c and 2.60 eV along c.", "Up to 9 eV, the mean ε₂, smoothed, has peaks of 9.9 at 6.7 eV and 10 at 7.6 eV.", "The mean index rises by 0.1536 from 656 to 486 nm, for an Abbe number of 10.2, which doesn't count, since the crystal absorbs at or near those wavelengths.", "Sunlight (AM1.5G) offers 10.3 mA/cm² above the band gap of 2.22 eV, of which a film 500 nm thick on a mirror, with no reflection at its front, absorbs 6.4 by direct transitions. With only the radiative loss of a perfect absorber with that gap, a film's efficiency would be 11.3%.", "The remaining notes are on the crystal's structure and ground state.", "The crystal lies 6 meV per atom above another structure of this formula, one built by analogy with a form of CuIn₅Te₈, in space group C2."]}, "run_times": {"this_property": ["HSE06 single point with band energies (14 atoms, 75 k-points, bands at 5 k-points): 41 s on 16 vCPUs (AMD EPYC).", "r²SCAN single point with independent-particle optics, 2 runs (14 atoms, 64 k-points): 18 s (1 k-point for the optics, 23 empty bands) and 4.4 min (56 empty bands) on 4 vCPUs (AMD EPYC).", "Together these used 30 vCPU-minutes."]}}